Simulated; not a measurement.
{"formula": "SrBePF", "space_group": "P4/nmm", "property": "electric field gradients and quadrupole couplings", "method": {"name": "r²SCAN", "program": "dft", "known_error": "In our tests on 74 crystals, 83 quadrupole couplings of various elements lay typically 10% from the measured ones, and within 25% four times in five, though small ones can be far off."}, "notes": ["The gradients are for atoms at rest. Vzz is the tensor's principal value of largest size. A coupling is the size of eQVzz/h, for the isotope's tabulated quadrupole moment Q (Stone, IAEA, INDC(NDS)-0833, 2021).", "The remaining notes are on the crystal's structure and ground state.", "The gap in r²SCAN is typically 20 to 30% too narrow, by our tests."], "values": {"sites": {"Sr": {"Vzz_1e21_V_per_m2": -1.01, "asymmetry": 0.0, "isotope": "87Sr", "quadrupole_coupling_size_MHz": 7.42, "highest_NQR_line_MHz": 1.24}, "Be": {"Vzz_1e21_V_per_m2": 0.018, "asymmetry": 0.0, "Vzz_axis": "along c", "isotope": "9Be", "quadrupole_coupling_size_MHz": 0.024, "highest_NQR_line_MHz": 0.012}, "P": {"Vzz_1e21_V_per_m2": -1.7, "asymmetry": 0.0}, "F": {"Vzz_1e21_V_per_m2": 2.29, "asymmetry": 0.0}}}, "structure": {"origin_choice": 2, "cell": {"a": 3.83, "c": 8.908}, "sites": [["Sr", "2c", 0.25, 0.25, 0.3311], ["Be", "2a", 0.75, 0.25, 0], ["P", "2c", 0.25, 0.25, 0.8624], ["F", "2b", 0.75, 0.25, 0.5]], "relaxed_in": "r²SCAN", "starting_structure": "a calculated one, made by putting other elements into a structure from the Materials Project or the Crystallography Open Database and relaxing it with the learned potential PET-OMat"}, "ground_state": {"method": "r²SCAN", "program": "dft", "energy_above_hull_meV_per_atom": 0, "magnetic_order": "none"}, "run_times": {"this_property": ["r²SCAN single point with electric field gradients (8 atoms, 294 k-points): 8 s on 4 vCPUs (Intel Xeon)."]}}